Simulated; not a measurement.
{"material": "amorphous Ge₄₆Te₂₈Se₂₆", "family": "selector and phase-change alloys", "design": {"base": "Ge", "second": "Se", "second_percent": 26, "third": "Te", "third_percent": 28, "fourth": null, "fourth_percent": 0}, "nominal_atomic_percent": {"Ge": 46.0, "Se": 26.0, "Te": 28.0}, "method": "One cell of this glass, which learned potentials quenched from the melt and DFT then relaxed. One cell's values scatter about the glass's. The melts were cooled under a load, which was chosen to bring six trial glasses near their measured densities. So fast a quench leaves more disorder than a real glass has, and the composition may really crystallise or unmix. VASP then calculated the cells in r²SCAN+rVV10 at one k-point, without spin. A cell counts as relaxed if no force is over 0.15 eV/Å. A learned potential proposes how the ions follow a strain or a field, and directions in which it slides are pinned. That can leave one cell's modulus a fifth too high. The moduli are Voigt's averages, an upper bound. Neighbours are counted within 0.4 Å of the sum of their covalent radii but not across four-membered rings, and their means are over the atoms. The mean bond length averages each kind of bond's median. The formation energy is from the elements' crystals and molecules, whose runs had their own cutoff and k-meshes, with no correction. The electrons' responses are plain r²SCAN's. The spectrum is of independent electrons on a finer mesh, with the empty bands raised by HSE06's shift. Tauc's line is fitted where α is 100,000 to 400,000 per cm. The index is at 1550 nm, from that spectrum alone. The index leaves out the defects' absorption, below the Tauc gap or under 0.25 eV in r²SCAN. A nearly gapless cell's index can be a fifth from the others'.", "check_against_measurements": {"summary": "Against measurements on chalcogenide films and glasses, this method's mean error, and its root-mean-square error in a change, were: density 3% low and 4% (32 cases, and 1 with no value); Young's modulus 14% low and 20% (32 cases); index 7% high and 11% (18 cases); dielectric constant κ 4% high and 24% (8 cases, and 2 with no value); Tauc gap 22% low and 29% (27 cases). Over amorphous materials of all sorts, they were 1% high and 2% for 50 bond lengths, and 1% high and 13% for 53 coordination numbers. Between like materials the Tauc gap did no better than predicting no change. There were too few cases to judge dielectric constant κ. No formation energy or thermal conductivity was compared.", "properties": {"density": {"bar": "met", "least_change_taken_as_resolved": "10%"}, "Young's modulus": {"bar": "missed, with an error in a change of 20%, against a bar of 13% and 44% for predicting no change", "least_change_taken_as_resolved": "22%"}, "refractive index": {"bar": "missed, with an error in a change of 11%, against a bar of 3.5% and 22% for predicting no change", "least_change_taken_as_resolved": "13%"}, "mean bond length": {"bar": "missed, with an error in a change of 2.7% among films, against a bar of 2% and 22% for predicting no change", "least_change_taken_as_resolved": "4%"}, "mean coordination number": {"bar": "missed, with an error in a change of 13% (15% among films), against a bar of 10% and 69% for predicting no change", "least_change_taken_as_resolved": "17%"}}, "failed": {"Tauc gap, between like materials": "an error in a change of 29%, against a bar of 9% and 24% for predicting no change"}}, "atoms_in_the_cell": {"Ge": 46, "Se": 26, "Te": 28}, "density_g_per_cm3": 5.115, "youngs_modulus_gpa": 29.457, "mean_coordination": 2.92, "mean_bond_length_angstrom": 2.578, "formation_energy_ev_per_atom": -0.044, "static_dielectric_constant": 24.265, "refractive_index": 4.192, "tauc_gap_ev": 0.58, "bulk_modulus_gpa": 21.463, "shear_modulus_gpa": 11.586, "electronic_dielectric_constant": 14.301, "hse06_gap_between_levels_at_gamma_ev": 0.545, "failures": [], "structure_from_the_learned_potential": {"cubic_cell_side_angstrom": 14.213, "positions_angstrom": {"Ge": [[7.84, 2.28, 2.493], [3.842, 11.469, 12.49], [8.569, 0.307, 0.322], [9.365, 9.761, 4.123], [5.441, 1.019, 6.036], [10.228, 8.722, 2.022], [13.6, 2.677, 4.411], [10.477, 9.154, 10.343], [3.783, 6.491, 1.916], [3.554, 8.872, 5.168], [0.87, 9.511, 1.474], [3.223, 9.144, 9.767], [7.353, 3.53, 9.983], [1.592, 11.114, 8.698], [13.778, 8.93, 9.589], [11.273, 2.907, 9.677], [13.474, 8.656, 4.722], [11.562, 3.959, 5.088], [13.219, 8.626, 14.144], [2.591, 11.082, 0.544], [7.367, 8.889, 5.499], [5.72, 6.895, 7.454], [2.272, 11.301, 4.427], [1.376, 13.42, 5.44], [7.07, 10.954, 9.656], [4.986, 5.836, 11.488], [2.841, 1.119, 6.22], [10.65, 7.153, 7.284], [7.317, 8.784, 13.4], [5.663, 6.277, 3.656], [7.697, 4.175, 6.025], [9.728, 2.882, 6.528], [8.391, 4.43, 13.682], [13.482, 1.393, 12.673], [7.426, 12.587, 13.375], [4.303, 0.609, 0.727], [0.927, 1.34, 1.554], [14.123, 11.559, 12.532], [12.815, 3.496, 11.555], [8.955, 0.885, 7.923], [9.525, 9.719, 12.559], [3.408, 6.907, 13.09], [5.508, 2.528, 13.637], [0.605, 2.899, 8.375], [12.208, 3.588, 1.042], [8.522, 13.334, 4.971]], "Se": [[2.627, 5.153, 0.275], [4.082, 6.301, 5.65], [9.785, 1.082, 10.139], [9.381, 1.207, 4.24], [0.821, 12.686, 0.324], [8.421, 8.925, 9.108], [6.547, 1.077, 8.223], [12.184, 5.026, 13.307], [5.357, 13.316, 12.315], [11.857, 7.262, 9.856], [9.883, 4.489, 8.563], [6.568, 0.203, 1.853], [6.216, 4.472, 0.64], [7.053, 10.765, 0.616], [9.325, 11.979, 3.233], [6.124, 13.149, 5.107], [0.085, 3.768, 2.303], [5.134, 9.736, 11.345], [5.703, 8.825, 3.644], [8.853, 11.813, 11.54], [4.526, 8.266, 0.45], [0.043, 10.871, 3.361], [12.007, 1.348, 0.362], [6.146, 4.445, 7.842], [7.703, 1.932, 12.773], [12.699, 1.832, 8.059]], "Te": [[12.593, 13.491, 11.503], [1.938, 12.59, 11.074], [14.074, 12.766, 7.416], [12.423, 7.38, 2.303], [1.499, 3.504, 5.855], [3.213, 1.993, 2.838], [3.771, 12.255, 7.679], [1.538, 8.216, 11.819], [12.018, 10.999, 9.397], [11.245, 9.713, 5.955], [8.678, 6.423, 5.092], [13.533, 0.134, 3.997], [1.705, 1.982, 13.182], [12.875, 5.925, 6.193], [10.37, 4.387, 2.734], [5.944, 3.129, 4.386], [0.442, 4.75, 10.206], [7.615, 5.95, 11.401], [3.743, 6.509, 9.243], [2.594, 1.281, 8.835], [5.21, 9.924, 7.43], [9.657, 12.727, 7.222], [1.771, 7.633, 3.171], [8.371, 7.204, 1.071], [0.836, 8.606, 7.153], [3.975, 12.015, 2.489], [11.181, 10.553, 0.304], [4.604, 3.288, 11.217]]}}, "structure_relaxed_by_dft": {"cubic_cell_side_angstrom": 14.278, "positions_angstrom": {"Ge": [[7.887, 2.386, 2.492], [3.885, 11.276, 12.487], [8.52, 0.247, 0.225], [9.364, 9.983, 4.083], [5.449, 1.088, 6.06], [10.244, 8.87, 2.04], [13.707, 2.803, 4.422], [10.384, 9.225, 10.415], [3.868, 6.468, 2.003], [3.717, 8.955, 5.186], [0.901, 9.434, 1.374], [3.163, 9.113, 9.954], [7.357, 3.44, 10.013], [1.471, 11.42, 8.357], [13.663, 9.143, 10.164], [11.339, 2.901, 9.791], [13.645, 8.935, 4.656], [11.665, 3.999, 5.16], [13.196, 8.441, 0.064], [2.601, 11.013, 0.43], [7.407, 8.993, 5.454], [5.973, 6.981, 7.559], [2.223, 11.381, 4.297], [1.352, 13.597, 5.197], [6.976, 10.97, 9.753], [5.154, 5.852, 11.511], [2.83, 1.096, 6.271], [10.672, 7.308, 7.31], [7.292, 8.701, 13.52], [5.803, 6.368, 3.722], [7.773, 4.175, 6.138], [9.828, 2.908, 6.615], [8.471, 4.151, 13.631], [13.575, 1.34, 12.771], [7.322, 12.566, 13.459], [4.255, 0.529, 0.803], [0.94, 1.396, 1.597], [13.946, 11.471, 12.632], [12.898, 3.468, 11.675], [8.998, 0.903, 7.956], [9.484, 9.738, 12.661], [3.573, 6.796, 13.178], [5.422, 2.539, 13.708], [0.595, 2.871, 8.447], [12.205, 3.596, 1.077], [8.549, 13.52, 4.929]], "Se": [[2.81, 5.058, 0.333], [4.254, 6.455, 5.738], [9.857, 1.016, 10.174], [9.482, 1.316, 4.268], [0.958, 12.744, 0.048], [8.36, 8.968, 9.135], [6.561, 1.033, 8.242], [12.279, 5.035, 13.394], [5.205, 13.28, 12.45], [11.869, 7.376, 10.013], [9.967, 4.482, 8.652], [6.609, 0.305, 1.829], [6.343, 4.472, 0.582], [7.064, 10.743, 0.657], [9.448, 12.2, 3.199], [6.131, 13.36, 4.971], [0.085, 3.824, 2.263], [5.328, 9.631, 11.459], [5.768, 8.923, 3.574], [8.772, 11.845, 11.63], [4.565, 8.242, 0.498], [0.011, 10.962, 3.086], [12.041, 1.346, 0.375], [6.199, 4.455, 7.926], [7.587, 1.817, 12.713], [12.759, 1.788, 8.185]], "Te": [[12.667, 13.553, 11.461], [1.767, 12.118, 10.962], [14.003, 12.877, 7.103], [12.431, 7.529, 2.582], [1.528, 3.544, 5.922], [3.247, 2.119, 2.843], [3.808, 12.369, 7.694], [1.626, 8.015, 11.992], [11.898, 11.119, 9.445], [11.297, 9.786, 5.875], [8.715, 6.45, 5.228], [13.376, 0.284, 4.11], [1.712, 2.042, 13.308], [12.856, 6.007, 6.247], [10.424, 4.514, 2.864], [6.012, 3.217, 4.426], [0.437, 4.755, 10.258], [7.778, 5.86, 11.451], [3.903, 6.59, 9.287], [2.491, 1.146, 8.912], [5.466, 10.112, 7.254], [9.617, 12.8, 7.189], [1.809, 7.662, 3.172], [8.584, 7.164, 1.069], [0.983, 8.911, 7.802], [3.982, 12.049, 2.364], [11.352, 10.55, 0.244], [4.631, 3.326, 11.195]]}}, "run_times": ["melt and quench on a learned NEP in LAMMPS, and an anneal on PET-MAD-S 1.6, 6 runs (100 atoms): 1,208 to 1,600 s each on 4 vCPUs (AMD EPYC).", "r²SCAN+rVV10 relaxation in VASP, 6 runs (100 atoms): 541 to 1,213 s each on 16 vCPUs (AMD EPYC, Intel Xeon).", "r²SCAN response to a field in VASP, 4 runs (100 atoms): 2,054 to 5,029 s each on 16 vCPUs (AMD EPYC).", "r²SCAN+rVV10 force constants in VASP, 3 runs (100 atoms): 415 to 838 s each on 16 vCPUs (AMD EPYC, Intel Xeon).", "r²SCAN+rVV10 elastic constants in VASP, 6 runs (100 atoms): 673 to 1,305 s each on 16 vCPUs (AMD EPYC).", "HSE06 levels in VASP, 4 runs (100 atoms): 154 to 207 s each on 16 vCPUs (AMD EPYC).", "r²SCAN optical spectrum in VASP, 4 runs (100 atoms): 605 to 779 s each on 16 vCPUs (AMD EPYC)."]}